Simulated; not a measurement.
{"material": "amorphous Zr₀.₆La₀.₄O₁.₈ on 4H-SiC", "family": "amorphous insulators on GaN and silicon carbide", "design": {"channel": "4H-SiC", "host": "Zr", "guest": "La", "share": 0.4, "nitrogen": 0}, "what": "one cell of amorphous Zr₀.₆La₀.₄O₁.₈", "formula": "La14Zr21O63", "method": "Quenched from the melt with the learned potential PET-MAD, which also gave the vibrations, and relaxed with its cell in r²SCAN (our DFT code). The gap with vibrations is from one snapshot, so its difference from the gap at rest is noisy. A gap is at Γ. It passes over one filled level for every 20 anions, and up to as many empty ones that are spread over fewer than ten atoms. The optical permittivity is from r²SCAN in VASP.", "check_against_measurements": {"summary": "Barriers for holes were compared with 18 photoemission values from three groups, mostly of simple oxides on GaN. A change of insulator within one group's values was 0.63 eV off, against 1.03 eV for predicting no change, but among the metal oxides alone it was hardly better than predicting no change. Barriers for electrons failed the same check (1.6 eV off, no better than no change), and oxynitrides, the interface's own dipole and the other properties are unchecked.", "properties": {"barrier for holes": {"bar": "missed, with an error in a change of 0.63 eV, where 0.5 was allowed and predicting no change gives 1.03", "least_change_taken_as_resolved": "0.65 eV"}}, "failed": {"barrier for electrons": "an error in a change of 1.63 eV, against a bar of 0.50 and 1.60 for predicting no change"}}, "known_limit": "Against 12 measured cases on GaN and SiC, ten of this method's conduction edges were within about 0.8 eV, as often high as low. MgO's was about 3 eV too low, and that of an oxide of Al and Ti 1.5 eV too high. So a change in the barrier for electrons between insulators was no better than predicting none.", "caveats": ["By our own rule, a cell is partly crystallised if its cations' strongest Bragg peak is over half a perfect crystal's. Glassy ones have 0.15 to 0.4 of it, and some lie between.", "The hybrid's gaps of these glasses can miss those of real films by about 2 eV either way. Silica's is 9.9 eV against a measured 8.9 (Afanas'ev and Stesmans, 2000), and MgO's barriers on GaN are 2.3 eV for holes and 0.1 for electrons, against a measured 1.2 and 2.8 (Supardan and colleagues, 2019)."], "quench_ps": 13.8, "partly_crystallised": false, "density_g_cm3": 5.706, "optical_permittivity_zz": 4.449, "gap_ev": {"r2scan": 4.311, "hse06": 5.396, "dielectric_dependent_pbe0": 5.923, "dielectric_dependent_pbe0_with_vibrations": 5.569}, "cations": {"La": {"anions_around": 7.5, "median_bond_angstrom": 2.503}, "Zr": {"anions_around": 6.095, "median_bond_angstrom": 2.111}}, "largest_force_left_ev_angstrom": 0.051, "structure_from_learned_potential": {"lattice_angstrom": [[11.212, 0.0, 0.0], [0.0, 11.212, 0.0], [0.0, 0.0, 11.212]], "sites_fractional": [["O", 0.1414, 0.3528, 0.9054], ["La", 0.7756, 0.8565, 0.7639], ["Zr", 0.6416, 0.0861, 0.0994], ["La", 0.8335, 0.4694, 0.6904], ["O", 0.0837, 0.6676, 0.0463], ["O", 0.926, 0.4929, 0.0153], ["O", 0.0047, 0.9194, 0.202], ["La", 0.22, 0.9161, 0.7644], ["La", 0.3421, 0.1649, 0.5945], ["Zr", 0.5858, 0.6092, 0.8636], ["O", 0.4588, 0.835, 0.2129], ["O", 0.8255, 0.3425, 0.8723], ["Zr", 0.8579, 0.4759, 0.3676], ["Zr", 0.4221, 0.4955, 0.1112], ["O", 0.5357, 0.2537, 0.6085], ["O", 0.2086, 0.7118, 0.8033], ["O", 0.8267, 0.1004, 0.1661], ["O", 0.8546, 0.7905, 0.3283], ["Zr", 0.5242, 0.955, 0.3356], ["O", 0.3261, 0.3158, 0.4371], ["Zr", 0.7538, 0.7342, 0.4774], ["La", 0.6459, 0.723, 0.1472], ["O", 0.8551, 0.7282, 0.0891], ["O", 0.4282, 0.8532, 0.6988], ["O", 0.8785, 0.593, 0.5108], ["Zr", 0.9518, 0.2295, 0.2446], ["O", 0.64, 0.514, 0.0316], ["O", 0.6677, 0.2472, 0.0256], ["O", 0.1194, 0.9281, 0.5767], ["Zr", 0.2605, 0.7112, 0.9763], ["O", 0.2436, 0.79, 0.1603], ["O", 0.2797, 0.5477, 0.217], ["Zr", 0.575, 0.4828, 0.3651], ["O", 0.4795, 0.5361, 0.5074], ["O", 0.1139, 0.758, 0.3611], ["O", 0.1207, 0.1151, 0.8357], ["La", 0.3618, 0.2222, 0.2509], ["O", 0.9459, 0.8349, 0.8729], ["O", 0.1475, 0.5069, 0.5428], ["O", 0.3431, 0.7517, 0.4635], ["O", 0.4761, 0.0509, 0.4849], ["Zr", 0.1494, 0.3563, 0.4448], ["O", 0.6685, 0.01, 0.9324], ["O", 0.2705, 0.5333, 0.9719], ["O", 0.463, 0.0553, 0.0261], ["La", 0.2967, 0.2085, 0.9239], ["O", 0.3832, 0.0711, 0.7865], ["O", 0.6059, 0.7881, 0.8706], ["La", 0.9663, 0.1328, 0.6016], ["O", 0.9935, 0.5882, 0.7622], ["O", 0.5491, 0.117, 0.2515], ["Zr", 0.0019, 0.7288, 0.2072], ["O", 0.584, 0.8025, 0.4389], ["O", 0.4921, 0.6119, 0.2516], ["O", 0.3822, 0.8542, 0.9468], ["O", 0.6329, 0.0141, 0.6986], ["O", 0.4494, 0.5955, 0.7338], ["O", 0.3336, 0.0046, 0.2925], ["La", 0.1452, 0.9625, 0.3724], ["O", 0.7145, 0.5977, 0.3216], ["O", 0.7146, 0.0117, 0.4204], ["O", 0.5098, 0.381, 0.2368], ["O", 0.2269, 0.102, 0.0958], ["O", 0.8243, 0.3605, 0.2182], ["Zr", 0.934, 0.6586, 0.9293], ["Zr", 0.64, 0.1104, 0.5502], ["Zr", 0.3205, 0.9515, 0.1005], ["Zr", 0.488, 0.4261, 0.6537], ["O", 0.1456, 0.1977, 0.5281], ["La", 0.0578, 0.7071, 0.5552], ["Zr", 0.7761, 0.3982, 0.0424], ["O", 0.9892, 0.5575, 0.2692], ["La", 0.6907, 0.1963, 0.8184], ["O", 0.1299, 0.2953, 0.2666], ["La", 0.0039, 0.9997, 0.999], ["O", 0.7717, 0.6253, 0.8468], ["La", 0.1882, 0.4972, 0.7619], ["O", 0.777, 0.2063, 0.6151], ["O", 0.8672, 0.8299, 0.5762], ["Zr", 0.5052, 0.9458, 0.856], ["O", 0.886, 0.1066, 0.8215], ["O", 0.6228, 0.4383, 0.7684], ["O", 0.6751, 0.9249, 0.2016], ["O", 0.3394, 0.338, 0.0807], ["O", 0.6589, 0.6941, 0.6313], ["O", 0.1748, 0.9001, 0.9739], ["Zr", 0.8375, 0.9673, 0.2908], ["O", 0.3431, 0.3475, 0.7232], ["O", 0.9858, 0.2426, 0.0634], ["O", 0.7072, 0.41, 0.4598], ["Zr", 0.4774, 0.7273, 0.5879], ["Zr", 0.3364, 0.7069, 0.2909], ["La", 0.1186, 0.4464, 0.0997], ["O", 0.9596, 0.0873, 0.3693], ["O", 0.4619, 0.6428, 0.0049], ["O", 0.9585, 0.3327, 0.4167], ["O", 0.9966, 0.3255, 0.7007], ["Zr", 0.9936, 0.2565, 0.8675]]}, "structure_after_r2scan": {"lattice_angstrom": [[11.306, 0.16, -0.034], [0.16, 11.349, -0.031], [-0.034, -0.031, 11.044]], "sites_fractional": [["O", 0.1404, 0.3515, 0.9061], ["La", 0.769, 0.8526, 0.7669], ["Zr", 0.6418, 0.0932, 0.0985], ["La", 0.8343, 0.4661, 0.6854], ["O", 0.0842, 0.6697, 0.0498], ["O", 0.926, 0.4933, 0.0157], ["O", 0.9981, 0.9164, 0.1989], ["La", 0.2256, 0.9163, 0.7656], ["La", 0.3473, 0.1693, 0.598], ["Zr", 0.5865, 0.6112, 0.8613], ["O", 0.4632, 0.836, 0.2046], ["O", 0.828, 0.3429, 0.8702], ["Zr", 0.8628, 0.4813, 0.3681], ["Zr", 0.426, 0.4937, 0.1076], ["O", 0.5426, 0.2533, 0.6082], ["O", 0.2086, 0.7117, 0.803], ["O", 0.8225, 0.1059, 0.1696], ["O", 0.8388, 0.7911, 0.3176], ["Zr", 0.5251, 0.9572, 0.3304], ["O", 0.3223, 0.3182, 0.4413], ["Zr", 0.7501, 0.7383, 0.4744], ["La", 0.6542, 0.7264, 0.1468], ["O", 0.8548, 0.7288, 0.084], ["O", 0.4288, 0.8522, 0.6992], ["O", 0.8771, 0.5996, 0.5121], ["Zr", 0.9515, 0.2311, 0.2477], ["O", 0.6441, 0.5173, 0.0284], ["O", 0.6685, 0.2519, 0.0227], ["O", 0.1145, 0.9285, 0.5822], ["Zr", 0.2595, 0.7106, 0.9776], ["O", 0.2435, 0.7972, 0.1751], ["O", 0.2889, 0.5573, 0.2113], ["Zr", 0.5837, 0.4832, 0.3623], ["O", 0.4816, 0.5367, 0.5005], ["O", 0.0849, 0.7634, 0.373], ["O", 0.1204, 0.1138, 0.8356], ["La", 0.3614, 0.2236, 0.2552], ["O", 0.9449, 0.8305, 0.8679], ["O", 0.1413, 0.5029, 0.5466], ["O", 0.3353, 0.7542, 0.4616], ["O", 0.4758, 0.0514, 0.4834], ["Zr", 0.1447, 0.352, 0.4516], ["O", 0.6678, 0.0136, 0.932], ["O", 0.2674, 0.5332, 0.9687], ["O", 0.4622, 0.0527, 0.0276], ["La", 0.2945, 0.2062, 0.9279], ["O", 0.3808, 0.0692, 0.788], ["O", 0.6045, 0.7885, 0.8817], ["La", 0.9737, 0.1215, 0.6045], ["O", 0.9957, 0.5833, 0.7622], ["O", 0.5488, 0.1204, 0.2529], ["Zr", 0.9954, 0.7291, 0.2106], ["O", 0.5756, 0.7963, 0.4277], ["O", 0.5035, 0.6094, 0.2434], ["O", 0.3795, 0.8535, 0.9462], ["O", 0.6272, 0.0109, 0.701], ["O", 0.4515, 0.5967, 0.7282], ["O", 0.3372, 0.0052, 0.2926], ["La", 0.1477, 0.9516, 0.3725], ["O", 0.7196, 0.5957, 0.3185], ["O", 0.7094, 0.9973, 0.4206], ["O", 0.5123, 0.3803, 0.2387], ["O", 0.2282, 0.1028, 0.0979], ["O", 0.8227, 0.3633, 0.2215], ["Zr", 0.9348, 0.6556, 0.9273], ["Zr", 0.6391, 0.1026, 0.5501], ["Zr", 0.3194, 0.9504, 0.1014], ["Zr", 0.4926, 0.4262, 0.6497], ["O", 0.1508, 0.1906, 0.5291], ["La", 0.0502, 0.7096, 0.5702], ["Zr", 0.7786, 0.3984, 0.0415], ["O", 0.991, 0.5566, 0.2686], ["La", 0.698, 0.1952, 0.814], ["O", 0.1279, 0.2984, 0.2684], ["La", 0.9986, 0.994, 0.9928], ["O", 0.7734, 0.6282, 0.8428], ["La", 0.1938, 0.4958, 0.7638], ["O", 0.7804, 0.1882, 0.6095], ["O", 0.8602, 0.832, 0.5761], ["Zr", 0.5046, 0.9472, 0.8618], ["O", 0.8893, 0.107, 0.8274], ["O", 0.6258, 0.4411, 0.7659], ["O", 0.6754, 0.9312, 0.1939], ["O", 0.3399, 0.3397, 0.0821], ["O", 0.6546, 0.7033, 0.6304], ["O", 0.1739, 0.897, 0.9764], ["Zr", 0.8363, 0.9699, 0.2894], ["O", 0.3519, 0.3501, 0.726], ["O", 0.981, 0.2452, 0.0652], ["O", 0.7142, 0.4218, 0.4722], ["Zr", 0.4744, 0.7268, 0.5858], ["Zr", 0.3552, 0.7088, 0.2885], ["La", 0.1219, 0.4501, 0.1035], ["O", 0.9601, 0.0847, 0.3703], ["O", 0.4557, 0.6372, 0.9952], ["O", 0.957, 0.3333, 0.4184], ["O", 0.9944, 0.3182, 0.6976], ["Zr", 0.996, 0.2572, 0.8685]]}, "run_times": ["r²SCAN and HSE06 on the channel's crystal in our DFT code (8 atoms): 8 s on 16 vCPUs (Intel Xeon).", "melt, quench and vibrations of the glass with PET-MAD, 6 runs (98 atoms): 708 to 824 s each on 4 vCPUs (Intel Xeon).", "r²SCAN relaxation of the glass in our DFT code, 6 runs (98 atoms): 171 to 575 s each on 16 vCPUs (AMD EPYC, Intel Xeon).", "levels of the glass in our DFT code, once with HSE06 and twice with dielectric-dependent PBE0, 6 runs (98 atoms): 228 to 655 s each on 16 vCPUs (AMD EPYC, Intel Xeon).", "melt and quench of the insulator on the channel with PET-MAD, 10 runs (264 atoms): 889 to 1,684 s each on 16 vCPUs (AMD EPYC, Intel Xeon).", "r²SCAN relaxation of the stack in our DFT code, 10 runs (360 atoms): 170 to 428 s each on 16 vCPUs (AMD EPYC, Intel Xeon)."]}